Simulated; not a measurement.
{"formula": "CrSb2S6", "space_group": "C2/m", "property": "Mössbauer parameters", "of": {"nucleus": "121Sb"}, "method": {"name": "r²SCAN+rVV10", "program": "dft", "known_error": "In our tests its isomer shifts missed 16 measured ones by 0.5 mm/s on average, and its quadrupole couplings missed 83 measured ones of various elements, three of them Sb's, by 10% in the median."}, "notes": ["The parameters are for atoms at rest. Velocities are for the γ ray of 37.13 keV. The coupling is eQVzz, for the ground level's tabulated quadrupole moment Q of −543 mb (Stone, IAEA, INDC(NDS)-0833, 2021).", "The hyperfine field rests on the calculated magnetic order, leaves out its orbital and dipolar parts, and isn't given as a value. At Sb in Pd₂MnSb it was 15% too large (Phys. Rev. C 13, OSTI 7362589).", "The isomer shift is against InSb, from the density at the nucleus by a straight line that is fitted to the measured shifts of 16 sites. In our tests that line put InSb itself at +0.47 mm/s, and not at zero. How well it ranks similar crystals hasn't been tested.", "Spin–orbit coupling is left out, which can move the gradients at and beside Sb. In our tests it moved some heavy elements' by next to nothing, and Bi's in Bi₂Se₃ by over half.", "The gradients are those of the magnetic state, whose order, uneven filling of the orbitals or slight distortion can give a site a gradient or an asymmetry that the structure's symmetry forbids.", "The remaining notes are on the crystal's structure and ground state.", "Without a U, r²SCAN+rVV10 can turn an insulating sulfide or selenide with moments into a metal, as r²SCAN did GaV₄S₈ in our tests, though most such metals had no gap in HSE06 either.", "r²SCAN+rVV10 can give a metal moments that are too large, or that the real one lacks, and can choose the wrong order."], "caution": "The crystal's structure or ground state is in some doubt; see the notes after the results.", "values": {"sites": {"Sb": {"isomer_shift_mm_per_s": -1.0, "quadrupole_coupling_mm_per_s": 1.26, "Vzz_1e21_V_per_m2": -2.87, "asymmetry": 0.79, "Vzz_axis": "towards a neighbouring S", "contact_hyperfine_field_T": null}}}, "structure": {"cell": {"a": 15.557, "b": 3.601, "c": 7.197, "beta": 103.2}, "sites": [["Cr", "2a", 0, 0, 0], ["Sb", "4i", 0.3394, 0, 0.6729], ["S", "4i", 0.1587, 0, 0.074], ["S", "4i", 0.1653, 0, 0.5889], ["S", "4i", 0.5033, 0, 0.7743]], "relaxed_in": "r²SCAN+rVV10", "starting_structure": "a calculated one from the Alexandria database"}, "ground_state": {"method": "r²SCAN+rVV10", "program": "dft", "energy_above_hull_meV_per_atom": 57, "magnetic_order": "antiferromagnetic", "kind_of_order_is_decided_in_this_method": false}, "notes_on_the_results": {"notes": ["At Sb the calculation gives a contact hyperfine field of size 76.7 T.", "By Löwdin's projections, Sb's valence shell holds 1.57 s and 2.42 p electrons, of which the p orbital along the axis of Vzz holds 0.81 electrons, and the two across it 0.80 each on average. These counts move charge from anions to cations, so they compare only between sites with like neighbours, and to about 0.03 electron. In our tests an imbalance of under 0.2 electron followed the gradient poorly. In a few test crystals an s electron was worth about −19 mm/s of shift, and a p electron +1.", "The remaining notes are on the crystal's structure and ground state.", "The magnetic order is undecided, since the lowest states are too close to rank with confidence."]}, "run_times": {"this_property": ["r²SCAN+rVV10 single point with electric field gradients, 2 runs (18 atoms, spin-polarised): 54 s (252 k-points) and 1.8 min (486 k-points) on 16 vCPUs (AMD EPYC).", "r²SCAN+rVV10 single point (18 atoms, 320 k-points, spin-polarised): 89 s on 16 vCPUs (AMD EPYC).", "Together these used 67 vCPU-minutes."]}}